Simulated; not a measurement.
{"formula": "MnGe2Cl6", "space_group": "C2/m", "property": "magnetic ground state among collinear orders", "method": {"name": "r²SCAN+U+rVV10 (U = 1.7 eV on Mn)", "program": "dft", "known_error": "On oxides and halides with a U in our tests, it told rightly whether a magnet has a net moment or is an antiferromagnet in 158 of 184, missed measured ordered moments by 0.3 μB on average, and gave an order to 10 of 11 that really have none. Its competing phases and elements may have used any of our builds. Put on one zero, their energies agreed within 0.13 meV per atom in nine of ten, but about one magnetic run in fifty ended in another state."}, "notes": ["The moments are spins alone, and a site's is that within a sphere whose radius is about 0.4 of its atom's shortest bond.", "In our tests on five chlorides and bromides, the gap in r²SCAN with a U was up to 1.5 eV too narrow."], "caution": "Some of these results are doubtful; see the notes after them.", "structure": {"cell": {"a": 13.597, "b": 3.792, "c": 8.187, "beta": 86.94}, "sites": [["Mn", "2a", 0, 0, 0], ["Ge", "4i", 0.3822, 0, 0.6471], ["Cl", "4i", -0.034, 0, 0.296], ["Cl", "4i", 0.2388, 0, 0.3227], ["Cl", "4i", 0.375, 0, 0.9487]], "relaxed_in": "r²SCAN+U+rVV10 (U = 1.7 eV on Mn)", "starting_structure": "a calculated one from the Alexandria database"}, "values": {"magnetic_order": "antiferromagnetic", "kind_of_order_is_decided_in_this_method": true, "net_moment_μB_per_formula_unit": 0.0, "site_moments_μB": {"Mn": [4.43, -4.43]}, "list_of_orders": [{"order": "the ground state's order (spins opposed in all of the Mn–Mn pairs at 3.79 Å, half at 7.06 Å and all at 8.19 Å)", "energy_meV_per_magnetic_atom": -0.8}, {"order": "spins opposed in all of the Mn–Mn pairs at 3.79 Å, half at 7.06 Å and none at 8.19 Å", "energy_meV_per_magnetic_atom": -0.6}, {"order": "spins opposed in none of the Mn–Mn pairs at 3.79 Å, all at 7.06 Å and all at 8.19 Å", "energy_meV_per_magnetic_atom": -0.6}, {"order": "spins opposed in none of the Mn–Mn pairs at 3.79 Å, none at 7.06 Å and all at 8.19 Å", "energy_meV_per_magnetic_atom": -0.5}, {"order": "parallel spins", "energy_meV_per_magnetic_atom": 0}]}, "ground_state": {"method": "r²SCAN+U+rVV10", "program": "dft", "energy_above_hull_meV_per_atom": 37}, "notes_on_the_results": {"notes": ["By their coarse meshes of k-points, the list's energies can be several meV off.", "The lowest orders that were compared lie within 1 meV per magnetic atom of each other, so in this method the crystal would order only below about 10 K, if at all, unless other pairs of spins couple more strongly.", "The crystal's relaxation moved far from the starting structure.", "Spins are opposed in all of the Mn–Mn pairs at 3.79 Å. The spins form alternating (111) layers, 3.4 Å apart.", "This is the lowest state found from ten collinear starts. The list's distances and energies, per Mn, are from rougher runs with fewer k-points, on the structure relaxed from parallel spins. With the full k-points, and relaxed only where that promised a gain, this state lies 0.8 meV per Mn below parallel spins. Relaxing this order promised next to no gain, so its structure is the one to which the parallel start relaxed. The list leaves out further states, from −0.1 up."]}}